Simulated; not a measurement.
{"series": "Core levels of the products of the adsorption of SiH3Cl on monoclinic HfO₂(-111)", "what_changes": "how the surface is ended", "about": "These values are gathered from the members' own records, and the series may have further members that aren't given here. A pair of members is compared in the methods that have both. The methods disagree on it if two put it in opposite orders, each by more than any stated margin, and it's otherwise too close to tell if one is within that margin. Signs are counted likewise. A percentage is null where the mean size is within the margin. Agreement between methods doesn't show that they're right.", "quantities": [{"quantity": "Si 2p3/2 binding energy from the clean face's vacuum level, in eV", "methods_and_checks": ["Plane-wave PAW DFT in VASP 6.6.1, as the difference of total energies with and without a core hole, corrected on a surface for the hole's periodic images. Each functional takes the same structure, which r²SCAN+rVV10 in our DFT code relaxed, mostly from a learned potential's proposal. Each element's binding energies are tied to one measured line, so the functionals' agreement on their size shows little, and it's their changes between members that test them. The runs have a frozen core, and on our test molecules r²SCAN's 2p shifts of Al, Si, P and S were on average 6 to 7% larger than all-electron PySCF's, by up to 0.6 eV, and some metals' were off by as large a share or more. A small shift whose initial- and final-state parts nearly cancel can be off by a larger one. A member with unlike atoms of an element gives the sort that its note names. Unless the quantity names an element, that atom can be of another element from one member to the next, as the one that binds comes first. Outside metals each face has its own zero, its vacuum level, so a change of binding energy between faces includes that of their potentials, and spectra wouldn't show it as it stands. Members can differ in their site and coverage, and their own records have the known errors."], "members": [{"member": "bare monoclinic HfO₂(-111)", "note": "2p3/2 of Si in SiH3, bonded to 3 H, and to O of the surface; its sort is unchecked against measurements", "r²SCAN": 106.58, "HSE06": 106.63, "PBEsol": 106.48}, {"member": "hydroxylated monoclinic HfO₂(-111), with 2.3 terminal OH and 2.3 bridging OH per nm²", "note": "2p3/2 of Si in SiH3, bonded to 3 H, and to 2 O of the surface; its sort is unchecked against measurements", "r²SCAN": 106.64, "HSE06": 106.71, "PBEsol": 106.48}], "agreement": {"margin": 0.1, "all methods": {"on_each_member's_sign": {"agree": 2, "disagree": 0}, "on_each_pair's_order": {"agree": 0, "disagree": 0, "too_close_to_tell": 1}}, "HSE06 against r²SCAN": {"on_each_member's_sign": {"agree": 2, "disagree": 0}, "on_each_pair's_order": {"agree": 0, "disagree": 0, "too_close_to_tell": 1}, "mean_difference": 0.06, "mean_absolute_difference_as_percent_of_the_mean_size": 0.1, "mean_absolute_difference_in_changes_between_members_as_percent_of_their_mean_size": null}, "PBEsol against r²SCAN": {"on_each_member's_sign": {"agree": 2, "disagree": 0}, "on_each_pair's_order": {"agree": 0, "disagree": 0, "too_close_to_tell": 1}, "mean_difference": -0.13, "mean_absolute_difference_as_percent_of_the_mean_size": 0.1, "mean_absolute_difference_in_changes_between_members_as_percent_of_their_mean_size": null}}}, {"quantity": "shift from free SiH3Cl's Si bonded to 3 H and Cl, in eV", "methods_and_checks": ["Plane-wave PAW DFT in VASP 6.6.1, as the difference of total energies with and without a core hole, corrected on a surface for the hole's periodic images. Each functional takes the same structure, which r²SCAN+rVV10 in our DFT code relaxed, mostly from a learned potential's proposal. Each element's binding energies are tied to one measured line, so the functionals' agreement on their size shows little, and it's their changes between members that test them. The runs have a frozen core, and on our test molecules r²SCAN's 2p shifts of Al, Si, P and S were on average 6 to 7% larger than all-electron PySCF's, by up to 0.6 eV, and some metals' were off by as large a share or more. A small shift whose initial- and final-state parts nearly cancel can be off by a larger one. A member with unlike atoms of an element gives the sort that its note names. Unless the quantity names an element, that atom can be of another element from one member to the next, as the one that binds comes first. Outside metals each face has its own zero, its vacuum level, so a change of binding energy between faces includes that of their potentials, and spectra wouldn't show it as it stands. Members can differ in their site and coverage, and their own records have the known errors."], "members": [{"member": "bare monoclinic HfO₂(-111)", "note": "2p3/2 of Si in SiH3, bonded to 3 H, and to O of the surface; counted from free SiH3Cl's Si bonded to 3 H and Cl; its sort is unchecked against measurements", "r²SCAN": -1.47, "HSE06": -1.43, "PBEsol": -1.51}, {"member": "hydroxylated monoclinic HfO₂(-111), with 2.3 terminal OH and 2.3 bridging OH per nm²", "note": "2p3/2 of Si in SiH3, bonded to 3 H, and to 2 O of the surface; counted from free SiH3Cl's Si bonded to 3 H and Cl; its sort is unchecked against measurements", "r²SCAN": -1.41, "HSE06": -1.35, "PBEsol": -1.52}], "agreement": {"margin": 0.1, "all methods": {"on_each_member's_sign": {"agree": 2, "disagree": 0}, "on_each_pair's_order": {"agree": 0, "disagree": 0, "too_close_to_tell": 1}}, "HSE06 against r²SCAN": {"on_each_member's_sign": {"agree": 2, "disagree": 0}, "on_each_pair's_order": {"agree": 0, "disagree": 0, "too_close_to_tell": 1}, "mean_difference": 0.05, "mean_absolute_difference_as_percent_of_the_mean_size": 3.5, "mean_absolute_difference_in_changes_between_members_as_percent_of_their_mean_size": null}, "PBEsol against r²SCAN": {"on_each_member's_sign": {"agree": 2, "disagree": 0}, "on_each_pair's_order": {"agree": 0, "disagree": 0, "too_close_to_tell": 1}, "mean_difference": -0.075, "mean_absolute_difference_as_percent_of_the_mean_size": 5.2, "mean_absolute_difference_in_changes_between_members_as_percent_of_their_mean_size": null}}}, {"quantity": "Cl 2p3/2 binding energy from the clean face's vacuum level, in eV", "methods_and_checks": ["Plane-wave PAW DFT in VASP 6.6.1, as the difference of total energies with and without a core hole, corrected on a surface for the hole's periodic images. Each functional takes the same structure, which r²SCAN+rVV10 in our DFT code relaxed, mostly from a learned potential's proposal. Each element's binding energies are tied to one measured line, so the functionals' agreement on their size shows little, and it's their changes between members that test them. The runs have a frozen core, and on our test molecules r²SCAN's 2p shifts of Al, Si, P and S were on average 6 to 7% larger than all-electron PySCF's, by up to 0.6 eV, and some metals' were off by as large a share or more. A small shift whose initial- and final-state parts nearly cancel can be off by a larger one. A member with unlike atoms of an element gives the sort that its note names. Unless the quantity names an element, that atom can be of another element from one member to the next, as the one that binds comes first. Outside metals each face has its own zero, its vacuum level, so a change of binding energy between faces includes that of their potentials, and spectra wouldn't show it as it stands. Members can differ in their site and coverage, and their own records have the known errors."], "members": [{"member": "bare monoclinic HfO₂(-111)", "note": "2p3/2 of Cl, bonded to 2 Hf of the surface; its sort is unchecked against measurements", "r²SCAN": 203.41, "HSE06": 203.41, "PBEsol": 203.47}, {"member": "hydroxylated monoclinic HfO₂(-111), with 2.3 terminal OH and 2.3 bridging OH per nm²", "note": "2p3/2 of Cl, bonded to Hf of the surface; its sort is unchecked against measurements", "r²SCAN": 202.79, "HSE06": 202.77, "PBEsol": 202.87}], "agreement": {"margin": 0.1, "all methods": {"on_each_member's_sign": {"agree": 2, "disagree": 0}, "on_each_pair's_order": {"agree": 1, "disagree": 0}}, "HSE06 against r²SCAN": {"on_each_member's_sign": {"agree": 2, "disagree": 0}, "on_each_pair's_order": {"agree": 1, "disagree": 0}, "mean_difference": -0.01, "mean_absolute_difference_as_percent_of_the_mean_size": 0.0, "mean_absolute_difference_in_changes_between_members_as_percent_of_their_mean_size": 3.2}, "PBEsol against r²SCAN": {"on_each_member's_sign": {"agree": 2, "disagree": 0}, "on_each_pair's_order": {"agree": 1, "disagree": 0}, "mean_difference": 0.07, "mean_absolute_difference_as_percent_of_the_mean_size": 0.0, "mean_absolute_difference_in_changes_between_members_as_percent_of_their_mean_size": 3.2}}}, {"quantity": "shift from free SiH3Cl's Cl bonded to Si, in eV", "methods_and_checks": ["Plane-wave PAW DFT in VASP 6.6.1, as the difference of total energies with and without a core hole, corrected on a surface for the hole's periodic images. Each functional takes the same structure, which r²SCAN+rVV10 in our DFT code relaxed, mostly from a learned potential's proposal. Each element's binding energies are tied to one measured line, so the functionals' agreement on their size shows little, and it's their changes between members that test them. The runs have a frozen core, and on our test molecules r²SCAN's 2p shifts of Al, Si, P and S were on average 6 to 7% larger than all-electron PySCF's, by up to 0.6 eV, and some metals' were off by as large a share or more. A small shift whose initial- and final-state parts nearly cancel can be off by a larger one. A member with unlike atoms of an element gives the sort that its note names. Unless the quantity names an element, that atom can be of another element from one member to the next, as the one that binds comes first. Outside metals each face has its own zero, its vacuum level, so a change of binding energy between faces includes that of their potentials, and spectra wouldn't show it as it stands. Members can differ in their site and coverage, and their own records have the known errors."], "members": [{"member": "bare monoclinic HfO₂(-111)", "note": "2p3/2 of Cl, bonded to 2 Hf of the surface; counted from free SiH3Cl's Cl bonded to Si; its sort is unchecked against measurements", "r²SCAN": -2.85, "HSE06": -2.82, "PBEsol": -2.81}, {"member": "hydroxylated monoclinic HfO₂(-111), with 2.3 terminal OH and 2.3 bridging OH per nm²", "note": "2p3/2 of Cl, bonded to Hf of the surface; counted from free SiH3Cl's Cl bonded to Si; its sort is unchecked against measurements", "r²SCAN": -3.47, "HSE06": -3.46, "PBEsol": -3.41}], "agreement": {"margin": 0.1, "all methods": {"on_each_member's_sign": {"agree": 2, "disagree": 0}, "on_each_pair's_order": {"agree": 1, "disagree": 0}}, "HSE06 against r²SCAN": {"on_each_member's_sign": {"agree": 2, "disagree": 0}, "on_each_pair's_order": {"agree": 1, "disagree": 0}, "mean_difference": 0.02, "mean_absolute_difference_as_percent_of_the_mean_size": 0.6, "mean_absolute_difference_in_changes_between_members_as_percent_of_their_mean_size": 3.2}, "PBEsol against r²SCAN": {"on_each_member's_sign": {"agree": 2, "disagree": 0}, "on_each_pair's_order": {"agree": 1, "disagree": 0}, "mean_difference": 0.05, "mean_absolute_difference_as_percent_of_the_mean_size": 1.6, "mean_absolute_difference_in_changes_between_members_as_percent_of_their_mean_size": 3.2}}}, {"quantity": "shift from the substrate's own line, of a surface atom that the species has changed, in eV", "methods_and_checks": ["Plane-wave PAW DFT in VASP 6.6.1, as the difference of total energies with and without a core hole, corrected on a surface for the hole's periodic images. Each functional takes the same structure, which r²SCAN+rVV10 in our DFT code relaxed, mostly from a learned potential's proposal. Each element's binding energies are tied to one measured line, so the functionals' agreement on their size shows little, and it's their changes between members that test them. The runs have a frozen core, and on our test molecules r²SCAN's 2p shifts of Al, Si, P and S were on average 6 to 7% larger than all-electron PySCF's, by up to 0.6 eV, and some metals' were off by as large a share or more. A small shift whose initial- and final-state parts nearly cancel can be off by a larger one. A member with unlike atoms of an element gives the sort that its note names. Unless the quantity names an element, that atom can be of another element from one member to the next, as the one that binds comes first. Outside metals each face has its own zero, its vacuum level, so a change of binding energy between faces includes that of their potentials, and spectra wouldn't show it as it stands. Members can differ in their site and coverage, and their own records have the known errors."], "members": [{"member": "bare monoclinic HfO₂(-111)", "note": "4f7/2 of surface Hf bonded to 6 O, and to Cl of the species; its sort is unchecked against measurements", "r²SCAN": 0.15, "HSE06": 0.16, "PBEsol": 0.14}, {"member": "hydroxylated monoclinic HfO₂(-111), with 2.3 terminal OH and 2.3 bridging OH per nm²", "note": "4f7/2 of surface Hf bonded to 6 O, and to Cl of the species; its sort is unchecked against measurements", "r²SCAN": 0.1, "HSE06": 0.1, "PBEsol": 0.09}], "agreement": {"margin": 0.1, "all methods": {"on_each_member's_sign": {"agree": 1, "disagree": 0, "too_close_to_tell": 1}, "on_each_pair's_order": {"agree": 0, "disagree": 0, "too_close_to_tell": 1}}, "HSE06 against r²SCAN": {"on_each_member's_sign": {"agree": 1, "disagree": 0, "too_close_to_tell": 1}, "on_each_pair's_order": {"agree": 0, "disagree": 0, "too_close_to_tell": 1}, "mean_difference": 0.005, "mean_absolute_difference_as_percent_of_the_mean_size": 4.0, "mean_absolute_difference_in_changes_between_members_as_percent_of_their_mean_size": null}, "PBEsol against r²SCAN": {"on_each_member's_sign": {"agree": 1, "disagree": 0, "too_close_to_tell": 1}, "on_each_pair's_order": {"agree": 0, "disagree": 0, "too_close_to_tell": 1}, "mean_difference": -0.01, "mean_absolute_difference_as_percent_of_the_mean_size": 8.0, "mean_absolute_difference_in_changes_between_members_as_percent_of_their_mean_size": null}}}]}